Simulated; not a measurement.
{"property": "core-level binding energies and their shifts (XPS)", "surface": "bare Ir(111)", "species": "Hf(NMe2)4 (tetrakis(dimethylamido)hafnium), adsorbed whole. Its Hf is bonded to 2 Ir of the surface; 2 of its N are each bonded to 1 Ir of the surface.", "structure_from": "r²SCAN+rVV10 in our DFT code relaxed it, after a search with a learned potential. It's the lowest structure found in which the adsorbate stays whole, and its reactions, which may lead lower, weren't searched for. In that functional it lies at -4.11 eV from the clean slab and the free adsorbate.", "series": ["Core levels after adsorption of compounds of Hf on bare Ir(111), changing the ligands", "Core levels after adsorption of the compounds M(NMe2)4 on bare Ir(111), changing the central atom M", "Core levels after adsorption of Hf(NMe2)4 on the close-packed faces of bare metals, changing the metal"], "slab": "The slab was cut from the bulk crystal, with 4 atomic layers. The lowest 2 are held at the bulk's places. Here its cell has 64 Ir, Hf, 8 C, 4 N and 24 H in all, on 1.02 nm², which makes 0.98 of the added species per nm².", "definition": "A binding energy is the energy that takes one electron out of that atom's core shell, with the other electrons relaxed and the nuclei held, as in the main line of an X-ray photoelectron spectrum (XPS). It counts from the Fermi level. For a shift from a gas, the clean face's work function is added. A shift is this line less the other, so that a positive one is a higher binding energy. Its initial-state part is the change in the depth of the shell's Kohn–Sham level without a hole, and its final-state part is the rest, which is negative where the hole is better screened. Satellites, multiplets and vibrations are left out.", "method": "Plane-wave PAW DFT in VASP 6.6.1, in r²SCAN, RPBE and PBEsol, all on that one structure, with a cutoff of 450 eV, real-space projectors, Gaussian smearing of 0.15 eV, a shifted 3×3 mesh, and the Coulomb kernel cut off across the vacuum. The PAW files are Ir, Hf_sv_GW, C, N_GW and H. Each energy is the difference of two self-consistent total energies, with and without the hole (ΔSCF). The hole is spherical and has no spin, and the rest of the core is frozen. The runs have no spin. The electron goes to the Fermi level. Our own classical correction, for a charge and its mirror image with the calculated dipole, takes out the repulsion of the hole's periodic images. Charges are Bader's, from critic2, and count the hole's own. They're only a rough guide to a shift, since a hole makes its atom's basin swell, and the border between two atoms of one element moves easily. So a species' gain of Bader electrons overstates what the hole draws from the slab, most of all where its atom is bonded to the surface. A bond here is a distance within about 0.4 Å of the sum of two covalent radii.", "scale": "The calculation gives only differences, so each functional is made to match one measured line of each element, which no shift depends on: Hf 4f7/2 at 14.2 eV from the Fermi level in hafnium (as given by the X-Ray Data Booklet); N 1s at 405.52 eV in NH3 gas (as given by Jana and Herbert, 2023); C 1s at 290.84 eV in CH4 gas (as given by Wang and Chong, 2025); Ir 4f7/2 at 60.8 eV from the Fermi level in iridium (as given by the X-Ray Data Booklet).", "known_errors": "Our lab check was on faces of metals, clean and with atoms or small molecules. r²SCAN missed 19 measured shifts of the substrate's own top atoms by 0.07 eV on average, or 20% of their mean size (RPBE by 0.06 eV and PBEsol by 0.06 eV), and by 0.1 at most, and had the right sign in 15 of the 15 of 0.2 eV or more. It missed 34 binding energies by 0.20 eV on average, or 0.05% (RPBE by 0.26 eV and PBEsol by 0.27 eV), and by 0.7 at most. In a change of those from one species or surface to another it missed by 0.29 eV, or 23% of the changes' mean size. That met our own marks. It had no case like this one, with such a species on this sort of substrate, so these values' errors may be larger. A transition metal's own line in a compound is less sure: r²SCAN missed 6 measured shifts of Ti, Cr, Fe and Co between gases by 0.45 eV on average, or 18% (HSE06 by 0.30 eV). The scale of Hf is set in a metallic crystal, and carries over to other materials less well. On such scales r²SCAN's binding energies of gases were off from measurements by -0.1 to +0.1 eV for Sn, -1.2 to -0.3 eV for Ti, -1.1 to -0.3 eV for Cr, +0.3 to +0.4 eV for Fe and +0.2 to +0.9 eV for Co (at most 0.3%), and no other element was tested. A distance between such a line and another element's has that error too, and shifts between like compounds should be surer. On the molecules by which we chose the PAW files, r²SCAN's shifts differed on average from those of all-electron PySCF, whose whole core relaxes, by 0.04 eV for Hf (2%; 3 molecules; 0.25 eV in the final-state part alone), 0.04 eV for N (1%; 8 molecules; 0.02 eV in the final-state part alone) and 0.05 eV for C (1%; 10 molecules; 0.03 eV in the final-state part alone). No all-electron calculation has tested the frozen core of Ir. In tests on Al, Cu or Ru, a line moved by 0.02 eV on average and 0.07 at most with the holes twice as far apart, at the same coverage (6 holes, in PBEsol); by 0.01 eV on average and 0.02 at most with a finer k-mesh (6 holes, in PBEsol); by 0.04 eV on average and 0.14 at most with a cutoff of 600 eV and exact projectors (6 holes, in r²SCAN). At the top of a tall species the holes' distance moved one by 0.11 eV. No thicker slab of a metal was tested. No shift of a surface species from a free molecule was checked against measurements, and such a one also has the error of the face's vacuum level. The lines are for this coverage, and include the field of the species in the other cells. In three PBEsol tests outside metals, a quarter of the coverage moved a line by 0.14 to 0.37 eV, or 14 to 27% of the species' change to the vacuum level. A line also depends on its structure: bonds 0.02 Å shorter moved one molecule's Hf 4f by 0.22 eV.", "substrate": {"about": "Its own lines are of a hole in a supercell of 64 atoms of the bulk crystal, at the slab's calculated lattice. The scales' crystals have lattices of their own, so even a pure metal's line can differ a little from the one that sets its scale.", "binding_energy_eV": {"Ir 4f7/2": {"r²SCAN": 60.81, "RPBE": 60.81, "PBEsol": 60.81}}, "clean_face's_work_function_eV": {"r²SCAN": 5.56, "RPBE": 5.35, "PBEsol": 5.64}, "work_function_with_the_species_in_r²SCAN_eV": 3.99}, "lines": [{"line": "Hf 4f7/2", "atom": "Hf1", "which_is": "Hf in Hf(NMe2)4, bonded to 4 N, and to 2 Ir of the surface", "atoms_like_it_with_itself": 1, "bond_lengths_ang": {"N": [2.05, 2.05, 2.34, 2.34], "surface Ir": [2.85, 2.85]}, "height_over_the_clean_face's_outermost_heavy_atom_ang": 2.5, "binding_energy_eV": {"r²SCAN": 15.09, "RPBE": 15.01, "PBEsol": 14.87}, "shifts": [{"from": "free Hf(NMe2)4's Hf bonded to 4 N", "eV": {"r²SCAN": 0.46, "RPBE": 0.35, "PBEsol": 0.6}, "initial-state_part_in_r²SCAN_eV": 2.5, "final-state_part_in_r²SCAN_eV": -2.04}], "in_r²SCAN": {"bader_charge_without_and_with_the_hole_e": [2.28, 2.18], "species'_gain_of_bader_electrons_with_the_hole": 0.86, "correction_for_the_hole's_images_already_included_eV": -0.02}}, {"line": "N 1s", "atom": "N2", "which_is": "N in Hf(NMe2)4, bonded to 2 C and Hf, and to Ir of the surface", "atoms_like_it_with_itself": 2, "bond_lengths_ang": {"C": [1.47, 1.47], "Hf": [2.34], "surface Ir": [2.12]}, "height_over_the_clean_face's_outermost_heavy_atom_ang": 2.3, "binding_energy_eV": {"r²SCAN": 397.95, "RPBE": 398.04, "PBEsol": 398.19}, "shifts": [{"from": "free Hf(NMe2)4's N bonded to 2 C and Hf", "eV": {"r²SCAN": 0.56, "RPBE": 0.48, "PBEsol": 0.7}, "initial-state_part_in_r²SCAN_eV": 3.03, "final-state_part_in_r²SCAN_eV": -2.47}], "in_r²SCAN": {"bader_charge_without_and_with_the_hole_e": [-1.15, -1.15], "species'_gain_of_bader_electrons_with_the_hole": 0.66, "correction_for_the_hole's_images_already_included_eV": -0.02}}, {"line": "C 1s", "atom": "C3", "which_is": "C in Hf(NMe2)4, bonded to 3 H and N", "atoms_like_it_with_itself": 8, "bond_lengths_ang": {"H": [1.09, 1.1, 1.1], "N": [1.47]}, "height_over_the_clean_face's_outermost_heavy_atom_ang": 2.8, "binding_energy_eV": {"r²SCAN": 284.61, "RPBE": 284.64, "PBEsol": 284.6}, "shifts": [{"from": "free Hf(NMe2)4's C bonded to 3 H and N (the mean of 8 such atoms, at 290.92 eV in r²SCAN, which lie from 290.85 to 290.98)", "eV": {"r²SCAN": -0.74, "RPBE": -0.85, "PBEsol": -0.65}, "initial-state_part_in_r²SCAN_eV": 1.56, "final-state_part_in_r²SCAN_eV": -2.3}], "in_r²SCAN": {"bader_charge_without_and_with_the_hole_e": [0.33, -0.8], "species'_gain_of_bader_electrons_with_the_hole": 0.55, "range_of_the_like_atoms'_initial-state_shifts_from_this_one_eV": [-0.29, 0.06], "correction_for_the_hole's_images_already_included_eV": -0.02}}, {"line": "N 1s", "atom": "N4", "which_is": "N in Hf(NMe2)4, bonded to 2 C and Hf", "atoms_like_it_with_itself": 2, "bond_lengths_ang": {"C": [1.45, 1.45], "Hf": [2.05]}, "height_over_the_clean_face's_outermost_heavy_atom_ang": 3.7, "binding_energy_eV": {"r²SCAN": 397.37, "RPBE": 397.44, "PBEsol": 397.59}, "shifts": [{"from": "free Hf(NMe2)4's N bonded to 2 C and Hf", "eV": {"r²SCAN": -0.02, "RPBE": -0.11, "PBEsol": 0.1}, "initial-state_part_in_r²SCAN_eV": 1.69, "final-state_part_in_r²SCAN_eV": -1.71}], "in_r²SCAN": {"bader_charge_without_and_with_the_hole_e": [-1.27, -1.18], "species'_gain_of_bader_electrons_with_the_hole": 0.6, "correction_for_the_hole's_images_already_included_eV": -0.09}}, {"line": "Ir 4f7/2", "atom": "Ir5", "which_is": "surface Ir bonded to 9 Ir, and to Hf of the species", "atoms_like_it_with_itself": 2, "bond_lengths_ang": {"Ir": "2.67 to 2.79", "species Hf": [2.85]}, "height_over_the_clean_face's_outermost_heavy_atom_ang": 0.0, "binding_energy_eV": {"r²SCAN": 60.25, "RPBE": 60.26, "PBEsol": 60.27}, "shifts": [{"from": "the substrate's own line", "eV": {"r²SCAN": -0.56, "RPBE": -0.55, "PBEsol": -0.53}, "initial-state_part_in_r²SCAN_eV": -0.64, "final-state_part_in_r²SCAN_eV": 0.08}], "in_r²SCAN": {"bader_charge_without_and_with_the_hole_e": [-0.31, -0.44], "correction_for_the_hole's_images_already_included_eV": 0.0}}, {"line": "Ir 4f7/2", "atom": "Ir6", "which_is": "surface Ir bonded to 9 Ir, and to N of the species", "atoms_like_it_with_itself": 2, "bond_lengths_ang": {"Ir": "2.73 to 2.79", "species N": [2.12]}, "height_over_the_clean_face's_outermost_heavy_atom_ang": 0.2, "binding_energy_eV": {"r²SCAN": 60.69, "RPBE": 60.68, "PBEsol": 60.69}, "shifts": [{"from": "the substrate's own line", "eV": {"r²SCAN": -0.12, "RPBE": -0.13, "PBEsol": -0.12}, "initial-state_part_in_r²SCAN_eV": -0.22, "final-state_part_in_r²SCAN_eV": 0.1}], "in_r²SCAN": {"bader_charge_without_and_with_the_hole_e": [0.13, -0.03], "correction_for_the_hole's_images_already_included_eV": 0.0}}], "agreement_of_the_functionals": {"shifts_whose_sign_they_agree_on": 5, "shifts_whose_sign_they_disagree_on": 1, "their_mean_span": "0.15 eV, or 37% of the shifts' mean size"}, "clean_face's_top_atoms'_binding_energies_in_r²SCAN_eV": ["Ir bonded to 9 Ir, 0.0 Å deep: 60.34", "Ir bonded to 12 Ir, 2.2 Å deep: 60.96"], "structure": {"about": "In Å, with z along the outward normal. The atoms with lines are numbered, and the rest of the species and the slab's nearest atoms follow.", "cell_ang": [[10.844, 0.0, 0.0], [-5.422, 9.391, 0.0], [0.0, 0.0, 23.0]], "atoms": ["Hf1 0.00 0.00 0.00", "N2 -2.02 1.17 -0.21", "C3 2.02 -2.51 0.35", "N4 -0.76 -1.44 1.24", "Ir5 0.70 1.21 -2.49", "Ir6 2.04 -1.17 -2.33", "C 3.19 -0.48 0.37", "N 2.03 -1.16 -0.21", "H 3.09 -0.44 1.46", "H 4.12 -1.01 0.11", "H 3.28 0.54 -0.01", "H 2.91 -3.08 0.01", "H 1.13 -3.06 0.03", "H 2.05 -2.47 1.44", "C 0.19 1.60 2.58", "N 0.76 1.44 1.25", "C 1.75 2.47 1.02", "H -0.16 2.64 2.73", "H -0.67 0.94 2.74", "H 0.92 1.39 3.37", "H 2.18 2.40 0.02", "H 2.57 2.41 1.75", "H 1.30 3.47 1.11", "C -2.01 2.52 0.35", "C -3.19 0.49 0.37", "H -1.12 3.07 0.03", "H -2.03 2.47 1.44", "H -2.90 3.09 0.01", "H -3.09 0.45 1.46", "H -4.12 1.03 0.11", "H -3.28 -0.53 -0.01", "C -1.76 -2.47 1.02", "C -0.19 -1.61 2.56", "H -2.20 -2.39 0.02", "H -1.32 -3.47 1.09", "H -2.57 -2.41 1.76", "H 0.67 -0.96 2.72", "H -0.92 -1.41 3.36", "H 0.16 -2.65 2.70", "Ir -2.04 1.18 -2.33", "Ir 3.39 1.20 -2.52", "Ir 7.45 -1.18 -2.52", "Ir 2.02 -5.85 -2.51", "Ir 3.41 -3.52 -2.52", "Ir -0.67 3.54 -2.52", "Ir 0.66 -3.53 -2.52", "Ir -0.68 1.95 -4.66", "Ir 0.68 -0.39 -4.65", "Ir 2.03 3.53 -2.52", "Ir 2.04 1.95 -4.70", "Ir 4.76 -1.18 -2.52", "Ir 6.08 1.18 -2.51", "Ir -0.70 -1.20 -2.49", "Ir -2.03 -3.52 -2.52", "Ir 2.03 -2.71 -4.66", "Ir 3.37 -0.40 -4.66"]}, "run_times": ["the ground state of a slab in VASP, in PBEsol and then RPBE and then r²SCAN (101 atoms): 4,952 s on 16 vCPUs (AMD EPYC).", "a core hole of a slab in VASP, in PBEsol and then RPBE and then r²SCAN, 6 runs (101 atoms): 1,994 to 5,428 s each on 16 vCPUs (AMD EPYC, Intel Xeon)."]}